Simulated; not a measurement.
{"formula": "V3Co20B6", "space_group": "Fm-3m", "property": "relaxed structure and formation energy", "method": {"name": "r²SCAN", "program": "dft", "known_error": "On magnetic metals in our tests, it missed measured formation enthalpies by 0.08 eV per atom and volumes by 2% on average. Its competing phases and elements may have used one too. Put on one zero, their energies agreed within 0.13 meV per atom in nine of ten, but about one magnetic run in fifty ended in another state."}, "notes": ["A learned potential took the relaxation's first steps, and DFT finished it. No distortion of lower symmetry was looked for, except any that an order of spins or orbitals brings, so the crystal may be unstable against one.", "The hull is built from a list of measured and predicted phases of these elements, in the same method. Most of those were relaxed by a learned potential and then loosely by DFT, which in a few left the potential's cell as it was.", "In our tests the cohesive energies of 22 transition metals missed by 0.4 eV per atom on average, and a compound carries its elements' errors in proportion.", "The states at the Fermi level are averaged over about 0.1 eV.", "A label such as V1 counts that element's sites, in the structure's order.", "The formation energy is relative to bcc V, ferromagnetic fcc Co (lower in r²SCAN than its usual form) and α-rhombohedral B.", "Our list of phases has no other structure of this formula, so none was compared.", "r²SCAN puts the magnetic metals Cr, Fe and Co too low in energy beside many of their compounds, so one that has been made can seem unstable, most of all where that element is among its competing phases. In our tests, the formation energies of CoSb, Co₂P, Zr₂Co, HfCo₂, FeGe, FeSi and Cr₃Si lay about 0.1 to 0.2 eV per atom above measured ones, but those of Pt's alloys with Cr or Fe (CrPt₃, FePt, FePt₃ and Fe₃Pt) lay about as far below.", "r²SCAN can give a metal moments that are too large, or that the real one lacks, and can choose the wrong order."], "values": {"formation_energy_eV_per_atom": -0.187, "energy_above_hull_meV_per_atom": 66, "cohesive_energy_eV_per_atom": 5.21, "band_gap_eV": 0.0, "states_at_fermi_level_per_eV_per_atom": 0.79, "unenhanced_sommerfeld_coefficient_mJ_per_K2_per_mol_of_atoms": 1.86, "density_g_per_cm3": 8.3, "volume_Å3_per_atom": 9.63, "magnetic_order": "ferrimagnetic", "kind_of_order_is_decided_in_this_method": true, "net_moment_μB_per_formula_unit": 21.51, "dimensions_of_bonding": 3, "is_polar": false, "nearest_neighbours_Å": {"Co–B": 2.06, "V–Co": 2.34}, "neighbours": {"V1": "12 Co at 2.52 Å", "V2": "16 Co (4 at 2.34 and 12 at 2.84 Å)", "Co1": "3 B at 2.08 Å, 1 V at 2.34 Å and 9 Co (3 at 2.48 and 6 at 2.55 Å)", "Co2": "2 B at 2.06 Å (151° apart), 9 Co (1 at 2.30, 4 at 2.52 and 4 at 2.55 Å) and 3 V (1 at 2.52 and 2 at 2.84 Å)", "B": "8 Co (4 at 2.06 and 4 at 2.08 Å) [BCo₈ square antiprism]"}, "lowest_mixture_of_other_formulas": [{"formula": "Co", "share_of_atoms": 0.638}, {"formula": "VCo2B4", "space_group": "Immm", "share_of_atoms": 0.181, "formation_energy_eV_per_atom": -0.513, "structure_is_from": "Alexandria"}, {"formula": "V3B4", "space_group": "P-4m2", "share_of_atoms": 0.181, "formation_energy_eV_per_atom": -0.882, "structure_is_from": "our own calculations"}], "energy_above_that_mixture_meV_per_atom": 66}, "structure": {"cell": {"a": 10.376}, "sites": [["V", "4a", 0, 0, 0], ["V", "8c", 0.25, 0.25, 0.25], ["Co", "32f", 0.3804, 0.3804, 0.3804], ["Co", "48h", 0, 0.1717, 0.1717], ["B", "24e", 0.2723, 0, 0]], "relaxed_in": "r²SCAN", "before_relaxation": {"source": "a calculated one from the Materials Project", "space_group": "Fm-3m", "cell": {"a": 10.414}, "sites": [["V", "4a", 0, 0, 0], ["V", "8c", 0.25, 0.25, 0.25], ["Co", "32f", 0.3801, 0.3801, 0.3801], ["Co", "48h", 0, 0.1696, 0.1696], ["B", "24e", 0.2739, 0, 0]]}}, "notes_on_the_results": {"notes": ["The relaxed crystal is itself among the listed phases, one from the Materials Project, and the Materials Project or the COD lists a sample in its space group."]}, "run_times": {"relaxation_and_ground_state": ["The learned potential PET-OMat, first guess at the structure, which DFT may not use (29 atoms): 8 s on 4 vCPUs (AMD EPYC).", "r²SCAN single point, 13 runs (29 atoms, spin-polarised): from 59 s (4×4×4 k-mesh) to 21 min (6×6×6 k-mesh, light settings) on 4 vCPUs, summing to 73 min.", "r²SCAN single point, 33 runs (29 atoms, 6×6×6 k-mesh, spin-polarised, light settings): 2.1 to 12 min each on 32 vCPUs, summing to 3.2 h.", "r²SCAN single point, 8 runs (29 atoms, 6×6×6 k-mesh, spin-polarised, light settings): 37 s to 15 min each on 16 vCPUs, summing to 54 min.", "r²SCAN single point, 22 runs (spin-polarised, light settings): from 49 s (58 atoms, 108 k-points) to 7.9 min (29 atoms, 6×6×6 k-mesh) on one H100 GPU, summing to 54 min.", "r²SCAN relaxation (29 atoms, 5×5×5 k-mesh, spin-polarised, 6 steps): 53 s on 4 vCPUs (Intel Xeon 6975P-C).", "r²SCAN single point, 6 runs (29 atoms): from 14 s (6×6×6 k-mesh, light settings) to 2.6 min (6×6×6 k-mesh, spin-polarised, light settings) on 4 vCPUs (Intel Xeon 6975P-C), summing to 7.2 min.", "r²SCAN single point, 2 runs (29 atoms, 6×6×6 k-mesh, spin-polarised, light settings): 10 s to 4.8 min each on 16 vCPUs (AMD EPYC).", "r²SCAN single point, with its SCF unconverged, 18 runs (29 atoms, 6×6×6 k-mesh, spin-polarised, light settings): 2.5 to 31 min each on 16 vCPUs, summing to 3.6 h.", "r²SCAN single point, with its SCF unconverged, 21 runs (29 atoms, 6×6×6 k-mesh, spin-polarised, light settings): 11 to 80 min each on 4 vCPUs, summing to 9.6 h.", "r²SCAN single point with band energies (29 atoms, 7×7×7 k-mesh, bands at 47 k-points, spin-polarised): 4 s on one H100 GPU.", "Together these used 221 vCPU-hours and 54 min of an H100."]}}